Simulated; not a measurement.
{"material": "amorphous SiO₂/largely crystalline HfO₂ with an oxide layer of 75% Zr and 25% Ce", "family": "dipole layers between amorphous silica and largely crystalline hafnia", "design": {"dopant": "Ce", "codopant": "Zr", "share": 75}, "added_cations_1e14_per_cm2": {"Ce": 1.81, "Zr": 5.44}, "method": "Learned potentials made this structure. NEP89 quenched the two films, and PET-MAD relaxed them, and then, with every mass set to 25 u, melted the middle of the stack at 5000 K, held it at 3200 K for 4.5 ps, cooled it to 1400 K in 9 ps and then to 100 K, and relaxed it. r²SCAN at 500 eV (PAW, Γ point, dipole correction) then relaxed it for up to 12 steps, towards 0.12 eV/Å. Atoms tagged 0 stayed where the potentials put them, and those tagged 2 moved as one body. The undoped stacks' and crystalline oxides' values were calculated beforehand in the DFT code, with the same PAW files. A threshold shift is the vacuum step of a blank, which is the same stack with a layer of HfO₂, less this stack's.", "check_against_measurements": "This method missed its check: for six elements, differences between mean shifts were 0.32 V off, where 0.25 was allowed and predicting no change gives 0.44. That supports a large change's direction, and not its size. The other quantities are unchecked. No measured shift was compared for Ce. No measured shift was compared for Zr.", "limits": "There is no silicon channel, gate metal or fixed charge, and the layer was put at the interface by hand. The potentials have no explicit long-range electrostatics. PET-MAD's energies favour large dipoles more than r²SCAN's do, so it probably exaggerates differences between layers. The slab's free faces can set its gap. The melt's height is fixed by an assumed volume for each oxide, which the added thickness mostly repeats.", "note": "This is one small glass. Its step scatters from glass to glass by 0.6 to 1.2 V, depending on the layer, so only the mean of many is a prediction. A state's shares are as the DFT code divides it among the atoms, and another division would give other shares.", "zero_of_the_shifts": "The blank only adds HfO₂ to HfO₂, which should shift nothing, yet its vacuum step lies 0.26 ± 0.05 V from that of the stack with no layer, for an unknown cause. So the zero of these shifts is unsure by about that much, and those from the blank were mostly more negative than the measured ones.", "threshold_shift_of_all_cells_V": {"mean": -0.289, "standard_error": 0.06, "cells": 124, "mean_from_the_stack_with_no_layer": -0.02}, "r2SCAN": {"vacuum_step_hafnia_less_silica_eV": -1.241, "slab_gap_eV": 0.929, "highest_filled_state_shares": {"Si": 0.0, "O": 0.95, "Hf": 0.05, "Ce": 0.0, "Zr": 0.0}, "lowest_empty_state_shares": {"Si": 0.0, "O": 0.04, "Hf": 0.0, "Ce": 0.96, "Zr": 0.0}, "threshold_shift_V": 0.081, "largest_force_left_eV_per_angstrom": 0.43, "dopants": {"Ce": {"effective_coordination_number": 5.75, "oxygen_bond_angstrom": 2.292, "share_of_its_oxygens_on_Si": 0.36, "share_of_its_oxygens_on_Hf": 0.73}, "Zr": {"effective_coordination_number": 5.1, "oxygen_bond_angstrom": 2.066, "share_of_its_oxygens_on_Si": 0.41, "share_of_its_oxygens_on_Hf": 0.63}}, "Si_O_Si_bridges": 41, "oxygens_on_one_Si": 14, "O_O_bonds": 0}, "structure_from_the_learned_potentials": {"cell_angstrom": [10.5, 10.5, 30.0], "elements": "Si Si O O Si O Si O Si Si O O O O O O Si O O Si O O Si O O O O O Si O O O O Si O O Si Si O O Si O Si Si O O Si Si O O O O O O Si O O O O O O O Si O O Si O Si Si O O Si O O O O O O Hf O Hf O O O Hf O O O O O O O Hf O O Hf O O O Hf O Hf Hf Hf Hf O Hf O Hf Hf O Hf O O O O O Hf O O Hf Hf O O Hf Hf O O O O O O O O O Hf Hf O O O Hf O Hf Hf O O O O O O Ce O O O Zr O Zr Ce O O O Zr Zr O O Zr O Zr", "tags": "010100001110000111011110010011111110011000011100010101100011100111101110222111122111211111221222111121221221211221212112212121111211122211211112111111111111111111111111", "positions_angstrom": [[4.026, 0.804, 6.371], [8.098, 4.01, 11.51], [7.85, 9.579, 5.525], [6.191, 7.735, 10.15], [6.425, 9.243, 6.282], [7.815, 1.216, 8.739], [9.622, 6.257, 6.2], [5.628, 2.714, 9.018], [5.76, 8.3, 11.655], [2.694, 2.232, 10.938], [5.848, 7.028, 12.626], [0.784, 2.546, 5.68], [5.471, 4.987, 5.731], [0.204, 5.222, 5.5], [9.85, 6.064, 7.819], [4.098, 6.953, 8.984], [6.988, 2.174, 9.738], [1.519, 6.447, 9.041], [6.724, 6.075, 7.792], [5.704, 6.543, 9.132], [0.072, 4.472, 10.052], [3.874, 3.24, 10.572], [0.254, 4.003, 11.578], [9.876, 7.841, 5.853], [8.093, 5.905, 5.69], [6.938, 9.323, 12.178], [2.8, 4.302, 5.619], [1.184, 4.244, 7.693], [0.191, 9.688, 13.376], [6.851, 1.474, 11.257], [2.911, 5.449, 11.008], [1.977, 1.96, 9.527], [5.388, 1.592, 13.544], [4.678, 3.943, 9.348], [5.574, 5.144, 9.96], [3.598, 0.368, 7.904], [8.024, 10.09, 8.648], [2.797, 6.694, 9.988], [9.96, 3.977, 15.73], [4.524, 2.376, 6.215], [1.084, 0.961, 5.983], [5.212, 10.276, 5.898], [9.383, 9.387, 6.095], [8.477, 9.297, 11.637], [9.442, 3.178, 12.016], [2.154, 9.95, 9.817], [1.238, 4.073, 6.081], [2.177, 0.593, 8.693], [4.113, 4.438, 7.872], [9.129, 7.85, 11.745], [6.049, 7.687, 5.884], [4.376, 9.272, 11.724], [2.629, 0.649, 5.502], [8.414, 9.635, 10.091], [6.772, 1.987, 12.831], [6.734, 9.429, 7.885], [9.28, 9.691, 7.7], [1.032, 0.646, 7.571], [7.842, 3.516, 10.006], [1.605, 3.098, 11.859], [2.461, 7.876, 11.008], [10.432, 10.447, 5.402], [4.257, 4.004, 6.314], [7.711, 1.672, 14.156], [8.377, 5.546, 11.625], [2.703, 9.452, 11.279], [0.308, 0.021, 14.771], [0.467, 5.274, 8.713], [2.621, 2.745, 15.806], [9.494, 10.295, 12.436], [1.626, 9.674, 12.573], [6.55, 6.152, 6.198], [5.539, 9.816, 23.786], [8.005, 8.397, 22.444], [2.989, 9.94, 23.9], [7.226, 6.624, 20.39], [6.915, 3.626, 12.577], [0.268, 1.21, 21.95], [1.598, 1.082, 18.801], [0.012, 9.968, 23.943], [9.841, 1.393, 23.59], [4.913, 6.336, 18.937], [0.175, 8.229, 21.792], [7.812, 5.771, 14.35], [9.608, 4.731, 23.457], [2.987, 5.752, 17.205], [1.48, 10.028, 20.214], [4.413, 4.066, 13.302], [5.517, 5.007, 21.745], [0.223, 4.588, 21.671], [3.1, 6.597, 23.827], [8.029, 4.545, 22.273], [6.686, 4.694, 19.792], [0.604, 3.056, 23.736], [8.474, 6.423, 23.918], [6.76, 10.001, 22.217], [5.035, 3.619, 18.951], [0.644, 4.514, 18.335], [1.696, 6.87, 20.167], [4.877, 4.831, 17.19], [5.568, 1.341, 21.981], [3.058, 7.191, 18.7], [4.244, 8.279, 23.338], [1.934, 3.052, 22.211], [6.016, 8.074, 19.63], [2.756, 8.306, 21.924], [1.645, 10.003, 22.293], [7.968, 2.663, 16.624], [4.296, 1.093, 23.591], [8.176, 0.226, 18.561], [9.743, 1.641, 18.874], [9.666, 8.072, 23.495], [0.414, 6.483, 23.799], [5.529, 8.304, 21.664], [2.834, 4.844, 21.983], [9.003, 9.003, 19.177], [5.821, 1.783, 24.598], [0.829, 5.361, 16.582], [6.827, 5.179, 17.708], [8.691, 3.003, 24.299], [6.97, 6.371, 22.4], [10.232, 3.607, 19.742], [8.079, 0.913, 22.869], [6.988, 2.757, 20.41], [4.363, 4.98, 23.492], [8.111, 4.809, 16.181], [4.922, 0.368, 15.735], [6.403, 9.001, 17.891], [4.158, 8.777, 19.377], [3.52, 3.057, 23.661], [0.721, 9.932, 17.835], [8.602, 4.513, 19.38], [8.716, 10.444, 16.66], [5.592, 6.809, 23.774], [2.774, 1.188, 22.069], [1.727, 6.507, 22.229], [3.306, 7.373, 15.376], [3.637, 0.883, 18.728], [6.052, 4.336, 24.278], [1.603, 2.618, 20.126], [5.658, 5.501, 13.881], [5.08, 6.306, 15.675], [0.364, 8.495, 19.604], [6.881, 2.85, 23.359], [3.565, 6.45, 13.614], [3.528, 9.058, 14.449], [0.905, 7.403, 17.948], [6.265, 1.156, 17.952], [0.467, 5.239, 12.647], [3.153, 0.902, 11.726], [9.763, 1.74, 15.838], [9.46, 6.386, 16.45], [2.648, 1.688, 14.581], [3.346, 8.506, 17.074], [2.724, 4.883, 12.936], [6.72, 10.265, 20.164], [4.684, 9.988, 17.57], [10.319, 8.569, 16.364], [10.141, 8.256, 14.001], [1.575, 2.104, 16.918], [6.196, 4.043, 15.467], [6.2, 1.988, 15.75], [3.798, 0.335, 13.779], [1.365, 6.984, 15.407], [2.059, 4.174, 15.196], [9.314, 6.492, 13.123], [4.126, 2.997, 16.422], [5.444, 1.795, 19.786]]}, "structure_after_r2SCAN": {"cell_angstrom": [10.5, 10.5, 30.0], "elements": "Si Si O O Si O Si O Si Si O O O O O O Si O O Si O O Si O O O O O Si O O O O Si O O Si Si O O Si O Si Si O O Si Si O O O O O O Si O O O O O O O Si O O Si O Si Si O O Si O O O O O O Hf O Hf O O O Hf O O O O O O O Hf O O Hf O O O Hf O Hf Hf Hf Hf O Hf O Hf Hf O Hf O O O O O Hf O O Hf Hf O O Hf Hf O O O O O O O O O Hf Hf O O O Hf O Hf Hf O O O O O O Ce O O O Zr O Zr Ce O O O Zr Zr O O Zr O Zr", "tags": "010100001110000111011110010011111110011000011100010101100011100111101110222111122111211111221222111121221221211221212112212121111211122211211112111111111111111111111111", "positions_angstrom": [[4.026, 0.804, 6.371], [8.19, 4.135, 11.405], [7.85, 9.579, 5.525], [6.25, 7.758, 10.084], [6.425, 9.243, 6.282], [7.815, 1.216, 8.739], [9.622, 6.257, 6.2], [5.628, 2.714, 9.018], [5.752, 8.353, 11.546], [2.718, 2.272, 10.934], [5.933, 7.121, 12.555], [0.784, 2.546, 5.68], [5.471, 4.987, 5.731], [0.204, 5.222, 5.5], [9.85, 6.064, 7.819], [4.119, 6.999, 8.969], [7.035, 2.242, 9.703], [1.536, 6.454, 8.954], [6.724, 6.075, 7.792], [5.721, 6.56, 9.11], [0.12, 4.502, 10.066], [3.91, 3.26, 10.579], [0.319, 4.068, 11.596], [9.876, 7.841, 5.853], [8.093, 5.905, 5.69], [6.838, 9.474, 12.084], [2.8, 4.302, 5.619], [1.184, 4.244, 7.693], [0.169, 9.842, 13.268], [6.993, 1.606, 11.257], [2.964, 5.43, 10.896], [1.99, 1.957, 9.539], [5.562, 1.802, 13.51], [4.694, 3.963, 9.345], [5.59, 5.168, 9.948], [3.598, 0.368, 7.904], [8.024, 10.09, 8.648], [2.794, 6.687, 9.917], [10.157, 4.201, 15.717], [4.524, 2.376, 6.215], [1.084, 0.961, 5.983], [5.212, 10.276, 5.898], [9.383, 9.387, 6.095], [8.403, 9.423, 11.638], [9.481, 3.258, 11.984], [2.153, 9.942, 9.803], [1.238, 4.073, 6.081], [2.177, 0.593, 8.693], [4.113, 4.438, 7.872], [9.03, 7.979, 11.816], [6.049, 7.687, 5.884], [4.325, 9.201, 11.502], [2.629, 0.649, 5.502], [8.447, 9.653, 10.078], [6.943, 2.174, 12.802], [6.734, 9.429, 7.885], [9.28, 9.691, 7.7], [1.032, 0.646, 7.571], [7.891, 3.602, 9.918], [1.646, 3.143, 11.862], [2.328, 7.797, 10.979], [10.432, 10.447, 5.402], [4.257, 4.004, 6.314], [7.884, 1.913, 14.135], [8.535, 5.653, 11.556], [2.654, 9.344, 11.228], [0.384, 0.221, 14.626], [0.467, 5.274, 8.713], [2.78, 3.025, 15.677], [9.419, 10.447, 12.404], [1.55, 9.708, 12.428], [6.55, 6.152, 6.198], [5.855, 10.05, 23.537], [8.321, 8.631, 22.194], [3.305, 10.174, 23.65], [7.5, 6.756, 20.122], [7.006, 3.81, 12.504], [0.584, 1.459, 21.699], [1.84, 1.34, 18.613], [0.328, 10.202, 23.693], [10.157, 1.627, 23.34], [4.952, 6.551, 18.785], [0.479, 8.514, 21.572], [7.983, 5.878, 14.334], [9.924, 4.965, 23.207], [3.153, 6.086, 16.964], [1.771, 10.268, 19.985], [4.55, 4.212, 13.332], [5.894, 5.098, 21.512], [0.514, 4.867, 21.42], [3.416, 6.831, 23.578], [8.345, 4.779, 22.023], [7.129, 4.768, 19.551], [0.92, 3.29, 23.487], [8.79, 6.657, 23.668], [7.076, 10.235, 21.967], [5.381, 3.816, 18.845], [1.107, 4.901, 18.218], [1.878, 7.142, 19.97], [5.009, 5.124, 17.101], [5.884, 1.575, 21.731], [3.191, 7.501, 18.488], [4.56, 8.514, 23.088], [2.25, 3.286, 21.961], [6.18, 8.168, 19.371], [3.073, 8.54, 21.674], [1.961, 10.237, 22.044], [8.16, 2.864, 16.636], [4.612, 1.327, 23.341], [8.399, 0.858, 18.574], [10.171, 2.02, 18.662], [9.982, 8.306, 23.245], [0.73, 6.717, 23.549], [5.852, 8.488, 21.429], [3.15, 5.079, 21.734], [9.256, 9.616, 19.164], [6.137, 2.018, 24.349], [1.012, 5.68, 16.422], [6.939, 5.566, 17.641], [9.007, 3.237, 24.049], [7.286, 6.606, 22.151], [10.607, 3.958, 19.498], [8.396, 1.147, 22.619], [7.537, 2.659, 19.788], [4.679, 5.214, 23.242], [8.309, 5.017, 16.258], [4.995, 0.633, 15.63], [6.504, 9.012, 17.615], [4.358, 9.017, 19.194], [3.836, 3.291, 23.412], [0.956, 10.243, 17.605], [8.972, 4.736, 18.79], [8.939, 10.813, 16.685], [5.908, 7.043, 23.525], [3.09, 1.422, 21.82], [2.043, 6.741, 21.98], [3.467, 7.593, 15.168], [3.899, 1.141, 18.582], [6.368, 4.57, 24.029], [1.916, 2.921, 19.909], [5.871, 5.599, 13.805], [5.231, 6.5, 15.511], [0.529, 8.83, 19.438], [7.197, 3.084, 23.109], [3.581, 6.613, 13.444], [3.694, 9.268, 14.207], [1.012, 7.712, 17.793], [6.422, 1.299, 17.718], [0.56, 5.31, 12.643], [3.228, 1.002, 11.762], [9.965, 1.993, 15.773], [9.624, 6.629, 16.359], [2.748, 1.971, 14.459], [3.488, 8.779, 16.852], [2.848, 4.972, 12.864], [6.859, 10.507, 19.923], [4.897, 10.15, 17.41], [10.427, 8.87, 16.236], [10.139, 8.441, 13.97], [1.748, 2.382, 16.786], [6.396, 4.244, 15.504], [6.358, 2.2, 15.695], [3.937, 0.605, 13.715], [1.494, 7.307, 15.265], [2.192, 4.435, 15.068], [9.424, 6.6, 13.103], [4.252, 3.29, 16.332], [5.618, 1.941, 19.589]]}, "run_times": ["melt and quench of 2 cells with the learned potential PET-MAD, 64 runs (168 atoms): 2,177 to 7,781 s each on 4 vCPUs (AMD EPYC, Intel Xeon).", "r²SCAN relaxation, 128 runs (168 atoms): 385 to 3,536 s each on 16 vCPUs (AMD EPYC, Intel Xeon).", "HSE06 single point, 4 runs (168 atoms): 550 to 2,776 s each on 16 vCPUs (AMD EPYC, Intel Xeon)."]}